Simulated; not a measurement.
{"formula": "AcFeTh2N5", "space_group": "I4/mcm", "property": "altermagnetism and spin splitting", "method": {"name": "r²SCAN", "program": "dft", "known_error": "Its classing of a given order agreed with a second analysis for all 137 antiferromagnets in our tests, so it is as sure as the calculated order and structure."}, "notes": ["The values leave out spin–orbit coupling.", "The remaining notes are on the crystal's structure and ground state.", "r²SCAN can give a metal moments that are too large, or that the real one lacks, and can choose the wrong order."], "caution": "The crystal's structure or ground state is in some doubt; see the notes after the results.", "values": {"is_altermagnet": false, "largest_spin_moment_within_a_sphere_μB": 2.6}, "structure": {"cell": {"a": 6.869, "c": 11.387}, "sites": [["Fe", "4b", 0, 0.5, 0.25], ["Ac", "4a", 0, 0, 0.25], ["Th", "8h", 0.1768, 0.6768, 0], ["N", "4c", 0, 0, 0], ["N", "16l", 0.1411, 0.6411, 0.3598]], "relaxed_in": "r²SCAN", "starting_structure": "a calculated one from the Alexandria database"}, "ground_state": {"method": "r²SCAN", "program": "dft", "energy_above_hull_meV_per_atom": 35, "magnetic_order": "antiferromagnetic"}, "notes_on_the_results": {"notes": ["In the calculated order, spins are opposed in all of the Fe–Fe pairs at 4.86 Å and in all at 5.69 Å. The real crystal's pattern can be another.", "It isn't an altermagnet, since an inversion takes one spin's atoms to the other's, which makes the two spins' bands the same at every k-point. None of the orders that were searched is one.", "The remaining notes are on the crystal's structure and ground state.", "A distortion to a lower symmetry strains the crystal by up to 1.2% and shifts atoms by up to 0.03 Å, which is averaged out in the structure that is given."]}}